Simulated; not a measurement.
{"formula": "Sr3Ta2O8", "space_group": "C2/c", "property": "surface energy and band edges", "of": {"face": "(1 1 0)", "termination": "SrO2, with O at 0.25 Å beneath it as cut"}, "method": {"name": "r²SCAN on a slab, with HSE06 for the band edges that are marked so", "program": "dft", "known_error": "In our tests on ten faces, ionisation energies were on average 0.4 eV off in HSE06 and 0.8 in r²SCAN, and up to 1.1 and 1.7 too low (MgO), and seven faces' affinities 0.3 and 0.4 eV off on average, and up to 0.9 and 1.2; the surface energy is untested."}, "notes": ["The band edges are the crystal's own, and leave out the face's states in the gap.", "The cut breaks 12.9 Sr–O (2.50 to 2.57 Å) bonds per nm², for the two new faces together.", "The slab is bare and stoichiometric. A learned potential (PET-OMat) chose its cut and starting positions, from which r²SCAN relaxed it, with its middle held. A reconstruction may have been missed.", "The values leave out spin–orbit coupling.", "The remaining notes are on the crystal's structure and ground state.", "In a wide-gap oxide of Ti, V, Nb, Ta, Mo or W, the gap in r²SCAN is typically 0 to 15% below the measured edge of absorption, by our tests."], "caution": "Some of these results are doubtful; see the notes after them.", "structure": {"cell": {"a": 9.884, "b": 9.082, "c": 9.61, "beta": 112.72}, "sites": [["Sr", "4e", 0, 0.2393, 0.25], ["Sr", "8f", 0.1845, 0.0534, 0.0027], ["Ta", "8f", 0.0668, 0.357, 0.6228], ["O", "8f", 0.0467, 0.4499, 0.4134], ["O", "8f", 0.0552, 0.1774, 0.5208], ["O", "8f", 0.1199, 0.2914, 0.8459], ["O", "8f", 0.2311, 0.0886, 0.297]], "relaxed_in": "r²SCAN", "starting_structure": "a calculated one from the Alexandria database", "slab": {"atoms": 78, "thickness_A": 19.3, "surface_cell": {"a": 6.71, "b": 9.61, "gamma": 73.5}}}, "values": {"surface_energy_J_per_m2": 0.61, "ionisation_energy_eV": 4.88, "electron_affinity_eV": 0.42, "ionisation_energy_hse06_eV": 5.69, "electron_affinity_hse06_eV": 0.07, "gap_at_face_eV": 3.85, "filled_surface_states_above_valence_top_eV": 0.16, "empty_surface_states_below_conduction_bottom_eV": 0.46, "tensile_surface_stress_averaged_over_directions_N_per_m": 0.0, "outer_atoms_move_out_from_slab_middle_A": {"O": -0.11, "Sr": -0.2}}, "ground_state": {"method": "r²SCAN", "program": "dft", "energy_above_hull_meV_per_atom": 68, "magnetic_order": "none"}, "notes_on_the_results": {"notes": ["The lowest of the face's empty states lies only 0.88 eV under the vacuum level, and so may reach well outside the face."]}, "run_times": {"this_property": ["The learned potential PET-OMat, first guess at the structure, which DFT may not use (26 atoms): 14 s on 4 vCPUs (AMD EPYC).", "The learned potential PET-OMat, screening and relaxations of candidate slabs, 4 runs: from 2.2 min (at most 128 atoms, 1 face) to 17 min (at most 128 atoms, 15 faces) on 16 vCPUs (AMD EPYC), summing to 32 min.", "r²SCAN relaxation in a fixed cell, 6 runs (cell with vacuum): from 30 s (52 atoms, 6 k-points, 7 steps) to 2.3 min (156 atoms, 4 k-points, 4 steps) on 16 vCPUs (AMD EPYC), summing to 5.8 min.", "r²SCAN single point, 10 runs: from 11 s (52 atoms, 4 k-points, cell with vacuum) to 2.2 min (156 atoms, 9 k-points, cell with vacuum) on 16 vCPUs (AMD EPYC), summing to 6.5 min.", "r²SCAN single point, 2 runs (26 atoms): 18 s (24 k-points) and 18 s (36 k-points) on 4 vCPUs (AMD EPYC).", "r²SCAN single point with band energies, 3 runs (cell with vacuum): from 56 s (78 atoms, 9 k-points, bands at 17 k-points) to 4.6 min (156 atoms, 9 k-points, bands at 12 k-points) on 16 vCPUs (AMD EPYC), summing to 6.6 min.", "r²SCAN single point with band energies, 2 runs (26 atoms, bands at 1 k-point): 11 s (12 k-points) and 13 s (18 k-points) on 4 vCPUs (AMD EPYC).", "HSE06 single point with band energies (26 atoms, 12 k-points, bands at 1 k-point): 21 s on 16 vCPUs (AMD EPYC).", "HSE06 single point, 3 runs (4 k-points, cell with vacuum): from 54 s (52 atoms) to 3.5 min (104 atoms) on 16 vCPUs (AMD EPYC), summing to 5.6 min.", "Together these used 15 vCPU-hours.", "These runs were for 3 cuts of its faces together."]}}